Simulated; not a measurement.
{"formula": "CsHSO4", "space_group": "P2_1/c", "property": "surface energy and band edges", "of": {"face": "(0 0 1)", "termination": "H, with O at 0.31 Å beneath it as cut"}, "method": {"name": "r²SCAN on a slab, with HSE06 for the band edges that are marked so", "program": "dft", "known_error": "In our tests on ten faces, ionisation energies were on average 0.4 eV off in HSE06 and 0.8 in r²SCAN, and up to 1.1 and 1.7 too low (MgO), and seven faces' affinities 0.3 and 0.4 eV off on average, and up to 0.9 and 1.2; the surface energy is untested."}, "notes": ["The slab is bare and stoichiometric. A learned potential (PET-OMat) chose its cut and starting positions, from which r²SCAN relaxed it, with its middle held. A reconstruction may have been missed.", "The remaining notes are on the crystal's structure and ground state.", "The gap in r²SCAN is typically 20 to 30% too narrow, by our tests."], "caution": "Some of these results are doubtful; see the notes after them.", "structure": {"cell": {"a": 7.783, "b": 8.172, "c": 7.732, "beta": 110.61}, "sites": [["Cs", "4e", 0.2147, 0.1292, 0.2088], ["H", "4e", 0.3701, 0.7049, 0.9529], ["S", "4e", 0.2479, 0.6316, 0.2216], ["O", "4e", 0.1025, 0.7507, 0.142], ["O", "4e", 0.1951, 0.0014, 0.8167], ["O", "4e", 0.3323, 0.5729, 0.0901], ["O", "4e", 0.4134, 0.727, 0.368]], "relaxed_in": "r²SCAN", "starting_structure": "a measured one from the Crystallography Open Database", "slab": {"atoms": 84, "thickness_A": 21.7, "surface_cell": {"a": 7.78, "b": 8.17, "gamma": 90.0}}}, "values": {"surface_energy_J_per_m2": 0.13, "ionisation_energy_eV": 6.96, "electron_affinity_eV": 0.69, "ionisation_energy_hse06_eV": 7.83, "electron_affinity_hse06_eV": 0.46, "gap_at_face_eV": 6.28, "tensile_surface_stress_averaged_over_directions_N_per_m": 0.3, "outer_atoms_move_out_from_slab_middle_A": {"H": -0.67}}, "ground_state": {"method": "r²SCAN", "program": "dft", "energy_above_hull_meV_per_atom": 0, "magnetic_order": "none"}, "notes_on_the_results": {"notes": ["Relaxing moves H atoms by up to 1.4 Å, so the values are of a face that has rearranged, and may no longer end as it was cut.", "The face is weakly bound and r²SCAN lacks long-range dispersion forces, so its surface energy may be too low.", "The gap is wider than any in our tests, so the band edges may be off by more than in those.", "The cut breaks 9.4 Cs–O (3.11 to 3.22 Å) bonds per nm², besides 3.1 Cs–O (3.72 Å) contacts and 3.1 H···O (1.61 Å) hydrogen bonds, for the two new faces together."]}, "run_times": {"this_property": ["The learned potential PET-OMat, first guess at the structure, which DFT may not use (28 atoms): 16 s on 4 vCPUs (AMD EPYC).", "The learned potential PET-OMat, screening and relaxations of candidate slabs, 3 runs (at most 128 atoms): from 3.2 min (1 face) to 15 min (14 faces) on 16 vCPUs, summing to 24 min.", "r²SCAN relaxation in a fixed cell, 10 runs (cell with vacuum): from 22 s (56 atoms, 6 k-points, 5 steps) to 59 s (84 atoms, 9 k-points, 9 steps) on 16 vCPUs, summing to 6.3 min.", "r²SCAN single point, 15 runs (cell with vacuum): from 12 s (56 atoms, 4 k-points) to 39 s (84 atoms, 9 k-points) on 16 vCPUs, summing to 5.0 min.", "r²SCAN single point, 3 runs (28 atoms): from 12 s to 16 s (both of those: 36 k-points) on 4 vCPUs (AMD EPYC), summing to 40 s.", "r²SCAN single point with band energies, 5 runs (84 atoms, 9 k-points, cell with vacuum): from 44 s (bands at 16 k-points) to 84 s (bands at 20 k-points) on 16 vCPUs (AMD EPYC), summing to 4.6 min.", "r²SCAN single point with band energies (28 atoms, 20 k-points, bands at 1 k-point): 10 s on 4 vCPUs (AMD EPYC).", "HSE06 single point, 6 runs: from 18 s (28 atoms, 20 k-points) to 63 s (56 atoms, 4 k-points, cell with vacuum) on 16 vCPUs (AMD EPYC), summing to 4.7 min.", "Together these used 12 vCPU-hours.", "These runs were for 5 cuts of its faces together."]}}